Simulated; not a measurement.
{"formula": "BaNb2O6", "space_group": "P-31m", "property": "spin–orbit splittings at the band edges", "method": {"name": "r²SCAN with spin–orbit coupling", "program": "dft", "known_error": "In our tests on 11 semiconductors with no atom heavier than tellurium, r²SCAN's split-off energies were typically 5% under the measured ones (in Carrier and Wei, arXiv:cond-mat/0403409), while its gaps are usually too narrow, and its spin splittings have had only one test against measurement (Sakano et al., arXiv:1205.3005)."}, "notes": ["The bands, and so the gap, were made self-consistent with spin–orbit coupling, with no atom moved.", "The crystal has an inversion, which with time reversal keeps every level twofold, so no band's spins are split.", "Coordinates of k are in the reciprocal axes of the conventional cell.", "The remaining notes are on the crystal's structure and ground state.", "In a wide-gap oxide of Ti, V, Nb, Ta, Mo or W, the gap in r²SCAN is typically 0 to 15% below the measured edge of absorption, by our tests."], "values": {"r²SCAN_gap_without_the_coupling_eV": 3.86, "r²SCAN_gap_with_the_coupling_eV": 3.86, "valence_top_at": "Γ", "conduction_bottom_at": "near k = (0.67, −0.33, 0.33)", "valence_spin_splitting_meV": 0, "valence_spin_splitting_coefficient_α_eV_Å": 0, "conduction_spin_splitting_meV": 0, "conduction_spin_splitting_coefficient_α_eV_Å": 0}, "measured": ["Measured on BaNb2O6 (C2221): band gap 3.84 eV (powder, diffuse reflectance).", "Measured on BaNb2O6 (C2221): band gap 3.77 eV (powder, diffuse reflectance)."], "structure": {"cell": {"a": 5.352, "c": 5.664}, "sites": [["Ba", "1a", 0, 0, 0], ["Nb", "2d", "1/3", "2/3", 0.5], ["O", "6k", 0.3973, 0, 0.3016]], "relaxed_in": "r²SCAN", "starting_structure": "a calculated one from the Open Quantum Materials Database"}, "ground_state": {"method": "r²SCAN", "program": "dft", "energy_above_hull_meV_per_atom": 16, "magnetic_order": "none"}, "notes_on_the_results": {"notes": ["Without the coupling, neither edge is a threefold level that lies clear of the other bands, so no split-off energy is given.", "The remaining notes are on the crystal's structure and ground state.", "The crystal lies 16 meV per atom above another structure of this formula, a measured one (COD 1534920) in space group P2_1/c."]}, "run_times": {"this_property": ["r²SCAN+SOC single point with band energies (9 atoms, 81 k-points, with a search for the band edges over many further k-points): 10 s on 16 vCPUs (AMD EPYC)."]}}